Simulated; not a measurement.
{"formula": "La2MnNiGe4", "space_group": "Amm2", "property": "magnetic moments under pressure", "method": {"name": "r²SCAN, from cells of slightly less and more volume with the shape and atoms relaxed, at 0 K", "program": "dft", "known_error": "In our tests of r²SCAN on three strongly magnetic metals, the net moment's fall with pressure was within 12% of the measured one in two of them, but three times too small in YFe₂, and in 29 crystals whose d ln m/d ln V was 1 or more, another meta-GGA found no magnetic order in half, and typically differed by a factor of two in the rest."}, "notes": ["The remaining notes are on the crystal's structure and ground state.", "r²SCAN can give a metal moments that are too large, or that the real one lacks, and can choose the wrong order."], "caution": "The crystal's structure or ground state is in some doubt; see the notes after the results.", "structure": {"cell": {"a": 4.297, "b": 4.44, "c": 17.062}, "sites": [["La", "2a", 0, 0, 0], ["La", "2b", 0.5, 0, 0.2137], ["Mn", "2a", 0, 0, 0.7881], ["Ni", "2b", 0.5, 0, 0.4236], ["Ge", "2a", 0, 0, 0.3602], ["Ge", "2a", 0, 0, 0.6441], ["Ge", "2b", 0.5, 0, 0.5611], ["Ge", "2b", 0.5, 0, 0.8634]], "relaxed_in": "r²SCAN", "starting_structure": "a calculated one from the Open Quantum Materials Database"}, "values": {"log_moment_slope_with_log_volume": 0.69, "hydrostatic_bulk_modulus_GPa": 84.0}, "ground_state": {"method": "r²SCAN", "program": "dft", "energy_above_hull_meV_per_atom": 50, "magnetic_order": "antiferromagnetic"}, "notes_on_the_results": {"notes": ["With 2% less and more volume (steps of 0.02 in ln V), and the shape and atoms relaxed, in the same magnetic order, the pressure changes by +1.76 and −1.60 GPa, which is a bulk modulus of 84.0 GPa. Each 1% of volume changes a by 0.38%, b by 0.42% and c by 0.19%.", "The integral of the spin density's size, which is 0.55 μB per atom, changes by −1.37% when squeezed and by +1.37% when stretched, so d ln m/d ln V is 0.69.", "The remaining notes are on the crystal's structure and ground state.", "In its magnetic order, a distortion shifts atoms by up to 0.02 Å, which is averaged out in the structure that is given."]}, "run_times": {"this_property": ["r²SCAN relaxation in a fixed cell, 9 runs (16 atoms, 294 k-points, spin-polarised): from 77 s (2 steps) to 2.2 min (5 steps) on 16 vCPUs (AMD EPYC), summing to 15 min."]}}